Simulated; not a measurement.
{"formula": "FeSbSe", "space_group": "P2_1/c", "property": "quasiparticle band gap", "method": {"name": "G₀W₀ from r²SCAN with the DFT code's correction for the incomplete basis, without phonons or spin–orbit coupling, but for the values that name the coupling", "program": "The DFT code, with the basis correction from", "known_error": "In our tests on 9 compounds of Fe, Co or Ni, G₀W₀ from r²SCAN with the basis correction and the self-energy's diagonal alone missed 9 measured band gaps by 0.3 eV on average (by 35% in the median) and by 0.4 at worst, and was too wide in 8 and too narrow in 1. Spin–orbit coupling was included in 7 of those tests."}, "notes": ["If the gap lies between d levels of Fe, it is among the least sure in GW, and can change by over 0.5 eV with the functional that GW starts from.", "For the gap with spin–orbit coupling, each band edge is moved as the coupling moves it in r²SCAN.", "Coordinates of k are in the reciprocal axes of the conventional cell."], "values": {"band_gap_eV": 0.79, "gap_type": "indirect, but nearly direct", "valence_top_at": "near k = (0.52, 0, −0.27)", "conduction_bottom_at": "Γ", "least_direct_gap_eV": 0.82, "least_direct_gap_at": "zone-boundary point k = (0.5, 0, 0)", "numerical_error_eV": 0.25, "quasiparticle_weight_at_valence_top": 0.67, "quasiparticle_weight_at_conduction_bottom": 0.67, "gap_between_the_same_states_in_r²SCAN_eV": 0.72, "gap_between_the_same_states_with_bare_exchange_eV": 6.4, "band_gap_with_spin_orbit_eV": 0.78, "least_direct_gap_with_spin_orbit_eV": 0.82}, "structure": {"cell": {"a": 6.205, "b": 6.099, "c": 6.211, "beta": 113.35}, "sites": [["Fe", "4e", 0.2096, 0.0089, 0.202], ["Sb", "4e", 0.3569, 0.638, 0.1248], ["Se", "4e", 0.1461, 0.1376, 0.8278]], "relaxed_in": "r²SCAN", "starting_structure": "a calculated one from the Materials Project"}, "ground_state": {"method": "r²SCAN", "program": "dft", "energy_above_hull_meV_per_atom": 137, "band_gap_eV": 0.71, "band_gap_with_spin_orbit_eV": 0.7, "magnetic_order": "none"}, "notes_on_the_results": {"notes": ["Other k-points, in another valley or along a flat band, lie so near an edge in energy that whether the gap is direct is too close to tell. Taken at face value, the valence band is 0.01 eV lower at a point near k = (0.11, 0.37, 0.14) than at a point near k = (0.52, 0, −0.27), and the conduction band is about as high at the zone-boundary point k = (0.5, 0, 0) as at Γ.", "On 32 k-points, with the screening and the empty bands cut off at 100 eV, G₀W₀'s gap is an unconverged 0.88 eV between the final edge states. Extrapolating the mesh, from 16 and 32 points, changes that by −0.01 eV. The DFT code's own correction for the incomplete basis, taken from two further runs on that finer mesh, one without it and one with it and with the program's own choice of bands and screening cutoff, changes it by −0.08 eV. An edge lies between the mesh's points, where the correction is interpolated. The numerical error is about ±0.25 eV, mostly from the basis. The basis's share of that error isn't measured for this crystal, but is taken as 40% of the correction, and at least 0.25 eV.", "The compact d levels of Fe converge very slowly with the basis in GW, so where they form a band edge, the gap rests on the DFT code's correction for that basis, and may be off by a few tenths of an eV.", "Spin–orbit coupling changes r²SCAN's gap by under 0.02 eV.", "As is usual, this G₀W₀ takes only the self-energy's diagonal, and linearises the quasiparticle equation. The weights Z are from the runs without the basis correction.", "The DFT code gives the quasiparticle levels and their correction for the basis, and our own scripts extrapolate them in k-points and interpolate them onto a denser mesh of k-points."]}, "run_times": {"this_property": ["G₀W₀@r²SCAN quasiparticle energies with their ground state (12 atoms, 16 k-points, 584 bands, 100 eV screening cutoff): 57 s on 4 vCPUs (Intel Xeon).", "G₀W₀@r²SCAN quasiparticle energies with their ground state (12 atoms, 32 k-points, 584 bands, 100 eV screening cutoff): 55 s on 16 vCPUs (Intel Xeon).", "r²SCAN single point with band energies, 2 runs (12 atoms, 5×5×5 k-mesh): 22 s (bands at 4 k-points) and 23 s (bands at 9 k-points) on 4 vCPUs (Intel Xeon).", "G₀W₀@r²SCAN quasiparticle energies without the basis correction, with their ground state (12 atoms, 32 k-points, 584 bands, 100 eV screening cutoff): 23 s on 16 vCPUs (Intel Xeon).", "G₀W₀@r²SCAN quasiparticle energies with the basis correction, with their ground state (12 atoms, 32 k-points, 408 bands, 101 eV screening cutoff): 24 s on 16 vCPUs (Intel Xeon).", "r²SCAN+SOC single point with band energies (12 atoms, 72 k-points, with a search for the band edges over many further k-points): 31 s on 16 vCPUs (Intel Xeon).", "Together these used 42 vCPU-minutes."]}}